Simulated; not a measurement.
{"formula": "KMnAs", "space_group": "P4/nmm", "property": "magnetic ground state among collinear orders", "method": {"name": "r²SCAN+rVV10", "program": "dft", "known_error": "On insulators without a U in our tests, it told rightly whether a magnet has a net moment or is an antiferromagnet in 124 of 135, missed measured ordered moments by 0.4 μB on average, and gave an order to 9 of 22 that really have none. Its competing phases and elements may have used one too. Put on one zero, their energies agreed within 0.13 meV per atom in nine of ten, but about one magnetic run in fifty ended in another state."}, "notes": ["The moments are spins alone, and a site's is that within a sphere whose radius is about 0.4 of its atom's shortest bond.", "Without a U, the gap in r²SCAN+rVV10 of a compound with moments on an open d shell can be several times too narrow."], "caution": "Some of these results are doubtful; see the notes after them.", "values": {"magnetic_order": "antiferromagnetic", "kind_of_order_is_decided_in_this_method": true, "net_moment_μB_per_formula_unit": 0.0, "site_moments_μB": {"Mn": [4.06, -4.06]}, "list_of_orders": [{"order": "the ground state's order (spins opposed in all of the Mn–Mn pairs at 3.15 Å, none at 4.45 Å and all at 7.70 Å)", "energy_meV_per_magnetic_atom": -346}, {"order": "spins opposed in all of the Mn–Mn pairs at 3.15 Å, none at 4.45 Å and none at 7.70 Å", "energy_meV_per_magnetic_atom": -346}, {"order": "spins opposed in half of the Mn–Mn pairs at 3.15 Å, all at 4.45 Å and all at 7.70 Å", "energy_meV_per_magnetic_atom": -256}, {"order": "spins opposed in half of the Mn–Mn pairs at 3.15 Å, all at 4.45 Å and none at 7.70 Å", "energy_meV_per_magnetic_atom": -256}, {"order": "parallel spins", "energy_meV_per_magnetic_atom": 0}]}, "structure": {"origin_choice": 2, "cell": {"a": 4.328, "c": 7.751}, "sites": [["K", "2c", 0.25, 0.25, 0.3547], ["Mn", "2a", 0.75, 0.25, 0], ["As", "2c", 0.25, 0.25, 0.8152]], "relaxed_in": "r²SCAN+rVV10", "starting_structure": "a calculated one from the Materials Project"}, "measured": ["The measured magnetic order is antiferromagnetic, by neutron diffraction, on a polycrystal (quoted by Volný et al., arXiv:2109.03348, 2021).", "The measured ordered moment of its Mn atoms is 4.03 μB, at 14 K, by neutron diffraction (quoted by Beleanu et al., arXiv:1307.6404, 2013).", "A real order can be non-collinear, or repeat over a longer distance than any of the few arrangements that are calculated.", "An ordered moment that is measured by neutrons includes the orbital part, and in an antiferromagnet is lowered by zero-point fluctuations of the spins, while a calculated one is the spin within a sphere."], "ground_state": {"method": "r²SCAN+rVV10", "program": "dft", "energy_above_hull_meV_per_atom": 0}, "notes_on_the_results": {"notes": ["By their coarse meshes of k-points, the list's energies can be several meV off.", "Spins are opposed in all of the Mn–Mn pairs at 3.06 Å and in none at 4.33 Å.", "This is the lowest state found from eight collinear starts. The list's distances and energies, per Mn, are from rougher runs with fewer k-points, on the structure relaxed from parallel spins. With the two compared states relaxed and with the full k-points, this state lies 386 meV per Mn below parallel spins. The list leaves out further states, from −218 up. In the list, the state at 0 is a metal."]}}